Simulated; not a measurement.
{"formula": "Mg2CdO3", "space_group": "P-3m1", "property": "point defect", "of": {"defect": "Cl on O's site", "site": ["O", "2d", "1/3", "2/3", 0.8055]}, "method": {"name": "HSE06 supercell at one k-point, with the atoms held where r²SCAN left them after a search in PBEsol, and corrected for its size", "program": "VASP 6.6.1, with our DFT code for the band gap and the permittivities, and pydefect 0.10.1 for the correction"}, "notes": ["Charges from +1 to −1 were calculated, in a supercell of 72 atoms whose images lie 9.9 Å apart. There, at one mean-value k-point, away from Γ, VASP relaxed eleven defect structures with PBEsol, and then, with r²SCAN, the best at each charge that the defect held. A relaxation stops, often at its first step in the second functional, once it is predicted to gain under 4 meV more in the first or 8 meV in the second, and that gain is counted. One that runs out of steps may have up to 50 meV left. The size correction (after Kumagai and Oba) uses a static permittivity of 12.3 to 13.3 by axis. Of two sites it is on the one that is lowest at a charge of +1, by 0.10 eV in PBEsol. Its other charges were started only there, and on another site its levels may differ.", "Only the nearest neighbours are listed, so longer bonds may be left out.", "The remaining notes are on the crystal's structure and ground state.", "The gap in r²SCAN is typically 20 to 30% too narrow, by our tests."], "caution": "Some of these results are doubtful; see the notes after them.", "structure": {"cell": {"a": 3.08, "c": 7.702}, "sites": [["Mg", "2d", "1/3", "2/3", 0.344], ["Cd", "1a", 0, 0, 0], ["O", "1b", 0, 0, 0.5], ["O", "2d", "1/3", "2/3", 0.8055]], "relaxed_in": "r²SCAN", "starting_structure": "a calculated one from the Open Quantum Materials Database"}, "values": {"host_band_gap_eV": 3.65, "stable_charges": [1, 0], "further_charges_may_be_stable": true, "transition_levels": [{"charges": "+1/0", "above_valence_band_eV": 3.62, "below_conduction_band_eV": 0.03, "kind": "shallow donor"}]}, "ground_state": {"method": "r²SCAN", "program": "our DFT code", "energy_above_hull_meV_per_atom": 53, "magnetic_order": "none"}, "notes_on_the_results": {"notes": ["VASP then ran HSE06 on two of the defect's structures and on the perfect cell, with the atoms held. Those are the states that were stable in r²SCAN or might become so, and the hybrid hasn't tested any other charge. The valence-band top is the perfect cell's highest level, moved by r²SCAN's step from its k-point to the true top, and the gap of 3.6 eV is HSE06's by our DFT code.", "As the Fermi level rises through the gap, the defect's charge goes from +1 to 0. (+1/0) is shallow: no deeper state of its electron was found, and a hydrogen-like model with a calculated band mass of 0.33 free-electron masses binds it by roughly 0.026 eV. No negative state was found to be stable in the gap.", "Counting from the valence-band top, the study from r²SCAN's energies, in the same gap, has (+1/0) shallow, about 0.026 eV from the conduction-band bottom by a hydrogen-like model.", "At a charge of +1, it has 3 Mg at 2.37 Å and 3 Cd at 2.50 Å, where O had 3 Mg at 2.12 Å and 3 Cd at 2.32 Å.", "In HSE06 some of the charge is in a band at a charge of 0, so that state is left out.", "At a charge of −1 the extra electrons spread widely from each of the search's usual starting structures that settled in PBEsol, whose conduction band lies too low. So four distorted starting structures were relaxed again at a k-point where that band lies 0.57 eV higher. None gave a settled structure with those electrons localised in the gap. A DX centre isn't ruled out.", "These further numbers aren't settled. A state at a charge of 0 isn't counted, since some of the charge is in a band. If it is counted, then by HSE06's own states, at +1 and 0, (+1/0) lies 0.39 eV inside the conduction band. The energy of so spread an electron depends on the cell. At its one k-point, the perfect crystal's lowest empty level lies 0.69 eV above the conduction-band bottom, and the electron gains up to 0.17 eV by exchange with itself.", "A shallow level's depth isn't the hybrid's own, since the model takes its mass and permittivity from the study in r²SCAN. HSE06 often makes so wide a gap too narrow, by a few tenths of an eV or, in the widest, by over 2 eV, so levels may lie further from one edge or both than is given, and one just inside the true gap may be missed."], "on_the_method": {"known_error": "Twenty donors' levels were 0.13 eV from measured ones on average, but the eight deeper than 0.1 eV were 0.3 off and the worst 1.2."}}, "run_times": {"this_property": ["Our DFT code, r²SCAN single point (6 atoms, 144 k-points): 4 s on 4 vCPUs (Intel Xeon 6975P-C).", "Our DFT code, HSE06 single point with band energies (6 atoms, 144 k-points, bands at 3 k-points): 22 s on 16 vCPUs (Intel Xeon).", "Our DFT code, r²SCAN single point with band energies (6 atoms, 400 k-points, bands at 4 k-points): 8 s on 4 vCPUs (Intel Xeon).", "Our DFT code, r²SCAN DFPT Γ-point phonons, permittivity and Born charges with their ground state (6 atoms, 243 k-points, further k-points of its own for the field's response): 14 s on 16 vCPUs (AMD EPYC).", "pydefect, finite-size charge corrections, 12 runs: 2 to 3 s each on 4 vCPUs (AMD EPYC), summing to 28 s.", "Its runs, timed or not, include those on the perfect crystal, and the semilocal search for the defect's structures."]}}